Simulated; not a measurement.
{"formula": "BaBr2", "space_group": "Pnma", "property": "relaxed structure and ground state", "method": {"name": "BLYP", "program": "dft", "in_general": "The crystal is relaxed with density functional theory in a plane-wave PAW code, using BLYP, a GGA functional, with spin. DFT starts from a learned potential's guess (PET-MAD or PET-OMat) where that lies near the starting structure, and from the starting structure too where the guess goes far. A few collinear magnetic orders are tried wherever a moment survives, and the relaxation keeps the starting symmetry unless such an order lowers it. All this is at 0 K, for perfectly ordered crystals, without zero-point energy, spin–orbit coupling, a Hubbard U or long-range dispersion forces."}, "structure": {"cell": {"a": 8.546, "b": 5.233, "c": 10.356}, "sites": [["Ba", "4c", 0.2421, 0.25, 0.0995], ["Br", "4c", 0.0079, 0.25, 0.8422], ["Br", "4c", 0.1393, 0.25, 0.4162]], "relaxed_in": "BLYP", "starting_structure": "a measured one from the Crystallography Open Database", "before_relaxation": {"space_group": "Pnma", "cell": {"a": 8.276, "b": 4.956, "c": 9.919}, "sites": [["Ba", "4c", 0.2447, 0.25, 0.1149], ["Br", "4c", 0.0284, 0.25, 0.8401], ["Br", "4c", 0.1422, 0.25, 0.4272]]}}, "values": {"volume_Å3_per_atom": 38.6, "density_g_per_cm3": 4.26, "formation_energy_eV_per_atom": -2.318, "band_gap_eV": 4.39, "least_direct_gap_eV": 4.39, "magnetic_order": "none"}, "measured": ["Measured at an unlisted temperature: a = 8.276 Å, b = 4.956 Å and c = 9.919 Å (Brackett et al., Journal of Physical Chemistry 67, 2132, 1963; COD 1527183). The relaxed volume is 13.8% larger. In the measured cell, the relaxed fractional coordinates put every atom within 0.18 Å of its measured place."], "notes_on_the_results": {"notes": ["Relaxed BaBr₂: space group Pnma, 12 atoms in the primitive cell, 38.60 Å³ per atom, 4.26 g/cm³", "Neighbours: Ba has 9 Br (7 at 3.33 to 3.43 and 2 at 4.21 Å). Br1 has 5 Ba (1 at 3.33, 2 at 3.43 and 2 at 4.21 Å). Br2 has 4 Ba (2 at 3.39 and 2 at 3.40 Å).", "Formation energy: −2.318 eV per atom, from bcc Ba (space group Im-3m) and solid Br₂ (space group Cmce).", "Magnetism: no moments survive from a start with parallel spins.", "Band gap (BLYP): 4.39 eV, direct, at Γ."]}, "run_times": {"this_calculation": ["BLYP single point (12 atoms, 24 k-points, spin-polarised): 11 s on 4 vCPUs (AMD EPYC).", "BLYP relaxation, 2 runs (12 atoms, 24 k-points): 16 s (6 steps) and 23 s (7 steps) on 4 vCPUs (AMD EPYC).", "BLYP relaxation (12 atoms, 90 k-points, 2 steps): 4 s on 16 vCPUs (AMD EPYC).", "BLYP single point with band energies, 2 runs (12 atoms, 24 k-points): 4 s (bands at 4 k-points) and 13 s (bands at 58 k-points) on 4 vCPUs (AMD EPYC).", "Together these used 5.5 vCPU-minutes."]}}